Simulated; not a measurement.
{"formula": "HfRuIn5", "space_group": "P4/mmm", "property": "Mössbauer parameters", "of": {"nucleus": "99Ru"}, "method": {"name": "r²SCAN", "program": "dft", "known_error": "In our tests its isomer shifts missed 11 measured ones by 0.06 mm/s on average, of a range of 1.9."}, "notes": ["The parameters are for atoms at rest. Velocities are for the γ ray of 89.4 keV. The coupling is eQVzz, for the excited level's tabulated quadrupole moment Q of +231 mb (Stone, IAEA, INDC(NDS)-0833, 2021).", "The isomer shift is against Ru metal, from the density at the nucleus by a straight line that is fitted to the measured shifts of 11 sites. Four of those are complex ions, which we calculated in salts of our own choice. We haven't compared this nucleus's calculated couplings with measured ones.", "Spin–orbit coupling is left out, which can move the gradients at and beside Hf and In. In our tests it moved some heavy elements' by next to nothing, and Bi's in Bi₂Se₃ by over half."], "structure": {"cell": {"a": 4.538, "c": 7.303}, "sites": [["Hf", "1a", 0, 0, 0], ["Ru", "1b", 0, 0, 0.5], ["In", "1c", 0.5, 0.5, 0], ["In", "4i", 0, 0.5, 0.2957]], "relaxed_in": "r²SCAN", "starting_structure": "a guess, made by putting other elements into a known structure and scaling its cell"}, "values": {"sites": {"Ru": {"isomer_shift_mm_per_s": -0.67, "quadrupole_coupling_mm_per_s": 0.17, "Vzz_1e21_V_per_m2": 2.13, "asymmetry": 0, "Vzz_axis": "along c"}}}, "ground_state": {"method": "r²SCAN", "program": "dft", "energy_above_hull_meV_per_atom": 101, "magnetic_order": "none"}, "notes_on_the_results": {"notes": ["By Löwdin's projections, Ru's d orbitals hold 7.72 electrons, and dxy + dx²−y² − (dxz + dyz)/2 − dz² is +0.05, with z along the axis of Vzz. These counts move charge from anions to cations, so they compare only between sites with like neighbours, and to about 0.03 electron. A positive imbalance makes Vzz more positive, but uneven p orbitals, which aren't counted, often outweigh it."]}, "run_times": {"this_property": ["r²SCAN single point with electric field gradients (7 atoms, 2,592 k-points): 15 s on 16 vCPUs (AMD EPYC).", "r²SCAN single point with electric field gradients (7 atoms, 1,176 k-points): 22 s on 4 vCPUs (AMD EPYC).", "r²SCAN single point (7 atoms, 576 k-points): 20 s on 4 vCPUs (AMD EPYC).", "Together these used 6.8 vCPU-minutes."]}}